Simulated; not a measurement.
{"formula": "GeAsP", "space_group": "P2_1", "property": "Pockels effect", "method": {"name": "r²SCAN perturbation theory for χ⁽²⁾, the Raman tensors and the Born charges, and r²SCAN+rVV10 finite displacements for the vibrations at Γ, in a clamped cell at 0 K and at low optical frequency", "program": "The DFT code, with our own scripts for combining those by Veithen, Gonze and Ghosez's formula", "known_error": "In our tests on three crystals whose gaps in r²SCAN are under 1.5 eV, CdSe's r was 0.9 times the measured one, GaAs's 1.4 times, and CuCl's had the wrong sign."}, "notes": ["r is in Voigt's notation, with x, y and z along a, b and c. Symmetry gives the entries that aren't listed, and all change sign in the inverted crystal.", "Each largest value is over all polarisations of the light and directions of the field. The field's sense, which isn't given, is the one that makes r positive, and its parts' signs follow that.", "A field E changes the refractive index n by −n³rE/2.", "A direction in square brackets is a lattice vector's.", "The electrons' and the ions' parts are given for the six largest entries only."], "caution": "The crystal's structure or ground state is in some doubt; see the notes after the results.", "structure": {"cell": {"a": 5.103, "b": 5.104, "c": 5.177, "beta": 89.97}, "sites": [["Ge", "2a", 0.2452, 0, 0.0001], ["As", "2a", 0.4068, 0.6559, 0.2918], ["P", "2a", 0.0837, 0.3329, 0.2686]], "relaxed_in": "r²SCAN+rVV10", "starting_structure": "a calculated one from the Alexandria database"}, "values": {"largest_r_pm_per_V": 2.66, "largest_n3r_pm_per_V": 110, "largest_n3r_over_the_permittivity_along_the_field_pm_per_V": 8.13, "of_the_largest_r": {"light_polarised": "along [1 0 −1]", "field": "along b", "electrons_part_pm_per_V": 1.7, "ions_part_pm_per_V": 0.97, "clamped_permittivity_along_the_field": 13.6, "vibrations_that_give_most": [{"frequency_cm-1": 216, "part_pm_per_V": 0.72, "kinetic_energy": "36% on P, 35% on Ge and 29% on As"}, {"frequency_cm-1": 120, "part_pm_per_V": 0.68, "kinetic_energy": "42% on As, 41% on Ge and 17% on P"}, {"frequency_cm-1": 258, "part_pm_per_V": -0.36, "kinetic_energy": "54% on Ge and 45% on As"}]}, "of_the_largest_n3r": {"light_polarised": "at θ = 49° from z and φ = 172° from x", "field": "at θ = 85° from z and φ = 97° from x", "refractive_index": 3.464, "r_pm_per_V": 2.64, "electrons_part_pm_per_V": 1.71, "ions_part_pm_per_V": 0.94, "vibrations_that_give_most": [{"frequency_cm-1": 216, "part_pm_per_V": 0.69, "kinetic_energy": "36% on P, 35% on Ge and 29% on As"}, {"frequency_cm-1": 120, "part_pm_per_V": 0.66, "kinetic_energy": "42% on As, 41% on Ge and 17% on P"}]}, "of_the_largest_n3r_over_the_permittivity": {"light_polarised": "at θ = 51° from z and φ = 154° from x", "field": "at θ = 70° from z and φ = 112° from x", "refractive_index": 3.471, "r_pm_per_V": 2.6, "electrons_part_pm_per_V": 1.78, "ions_part_pm_per_V": 0.82, "clamped_permittivity_along_the_field": 13.4, "vibrations_that_give_most": [{"frequency_cm-1": 216, "part_pm_per_V": 0.59, "kinetic_energy": "36% on P, 35% on Ge and 29% on As"}, {"frequency_cm-1": 120, "part_pm_per_V": 0.54, "kinetic_energy": "42% on As, 41% on Ge and 17% on P"}]}, "r_pm_per_V": {"r52": 1.78, "r41": 1.74, "r63": 1.08, "r32": -0.94, "r12": -0.83, "r61": -0.49, "r43": -0.28, "r22": 0.03}, "electrons_parts_pm_per_V": {"r52": 1.27, "r41": 1.27, "r63": 1.11, "r32": -0.35, "r12": -0.51, "r61": -0.52}, "ions_parts_pm_per_V": {"r52": 0.51, "r41": 0.47, "r63": -0.03, "r32": -0.59, "r12": -0.32, "r61": 0.03}, "refractive_indices_for_light_polarised": {"at θ = 6° from z and φ = 0° from x": 3.316, "at θ = 84° from z and φ = 180° from x": 3.549, "along b": 3.558}}, "ground_state": {"method": "r²SCAN+rVV10", "program": "dft", "energy_above_hull_meV_per_atom": 23, "magnetic_order": "none"}, "notes_on_the_results": {"notes": ["The electrons' response keeps r²SCAN's own gap, which is about 1.3 eV on its k-mesh, though a mesh can miss the band edges. The cell is clamped, as above its acoustic resonances, so the part that a piezoelectric strain adds is left out.", "The remaining notes are on the crystal's structure and ground state.", "At its size, the gap in r²SCAN+rVV10 is typically 20 to 40% too narrow, by our tests, and can be under half the real one."]}, "run_times": {"this_property": ["r²SCAN DFPT Raman tensors and χ⁽²⁾ with their ground state (6 atoms, 5×5×5 k-mesh, 9×9×9 k-mesh for the density and further k-points of its own for the field's response): 4.5 min on 16 vCPUs (Intel Xeon).", "r²SCAN+rVV10 finite-difference Γ-point phonons with their ground state (6 atoms, 108 k-points): 44 s on 16 vCPUs (AMD EPYC).", "r²SCAN DFPT permittivity and Born charges with their ground state (6 atoms, 108 k-points, 400-point k-mesh for the density and further k-points of its own for the field's response): 38 s on 16 vCPUs (AMD EPYC).", "Together these used 94 vCPU-minutes."]}}